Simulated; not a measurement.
{"formula": "PbYCuO3", "space_group": "Cmcm", "property": "band gap", "method": {"name": "HSE06, without phonons or spin–orbit coupling, but for the values that name the coupling", "program": "dft", "known_error": "In our tests on 80 compounds of Cu or Ag, HSE06 missed the measured gap by 0.35 eV on average, and was usually too narrow."}, "notes": ["HSE06's band edges were sought on its k-mesh, at points where the ground state's bands lie at or near their edges, and where its own levels pointed to a narrower gap. So a place that symmetry doesn't fix is usually taken from those bands, and is only rough.", "The change that spin–orbit coupling makes to the gap is from HSE06 made self-consistent with it.", "Coordinates of k are in the reciprocal axes of the conventional cell.", "The remaining notes are on the crystal's structure and ground state.", "r²SCAN binds monovalent Cu in oxides too weakly against divalent Cu and the metal, by about 0.1 eV for each Cu atom in our test against measurement. So it makes Cu₂O unstable against CuO and Cu, though the real one is stable."], "values": {"band_gap_eV": 2.95, "gap_type": "indirect", "valence_top_at": "Γ", "conduction_bottom_at": "zone-boundary point k = (0.5, 0.5, 0)", "least_direct_gap_eV": 3.28, "least_direct_gap_at": "near k = (0.4, 1, 0.33)", "band_gap_with_spin_orbit_eV": 2.82, "least_direct_gap_with_spin_orbit_eV": 3.1}, "structure": {"cell": {"a": 3.584, "b": 13.226, "c": 8.188}, "sites": [["Pb", "4c", 0, 0.3166, 0.25], ["Y", "4a", 0, 0, 0], ["Cu", "4c", 0, 0.6285, 0.25], ["O", "4c", 0, 0.9277, 0.25], ["O", "8f", 0, 0.3912, 0.5306]], "relaxed_in": "r²SCAN", "starting_structure": "a calculated one from the Open Quantum Materials Database"}, "ground_state": {"method": "r²SCAN", "program": "dft", "energy_above_hull_meV_per_atom": 66, "band_gap_eV": 2.21, "band_gap_with_spin_orbit_eV": 2.09, "magnetic_order": "none"}, "run_times": {"this_property": ["HSE06 single point with band energies, 2 runs (12 atoms): 15 s (24 k-points, bands at 3 k-points) and 24 s (60 k-points, bands at 8 k-points) on 16 vCPUs (Intel Xeon).", "HSE06+SOC single point with band energies (12 atoms, 24 k-points, bands at 3 k-points): 2.3 min on 16 vCPUs (Intel Xeon).", "Together these used 47 vCPU-minutes."]}}